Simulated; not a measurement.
{"formula": "AgGeF5", "space_group": "C2/c", "property": "shifts of the vibrations at Γ with pressure", "method": {"name": "harmonic modes at Γ, from force constants by perturbation theory in r²SCAN, in cells with 2% less and more volume, with the shape and atoms relaxed", "program": "The DFT code, with our own scripts for the modes and their slopes", "known_error": "In our tests on 14 insulators without moments, half of 62 measured slopes, all under 10 cm⁻¹ per GPa, were met within 0.4, and nine in ten within 1.1."}, "notes": ["A Grüneisen parameter is −d ln ν/d ln V, and a slope is that times the frequency over the bulk modulus, both at zero pressure and 0 K.", "Under 50 cm⁻¹ neither a Grüneisen parameter nor a slope counts as a value, since a small error in the forces can change them much.", "In our tests, two codes' Grüneisen parameters differed by up to 0.15 for lines above 170 cm⁻¹, and mostly by up to 0.4 for those from 90 to 150, and none under 90 was compared. For a line near 90 cm⁻¹ that pressure softens fast, they were −5.9 and −4.4.", "Polar modes are taken at their transverse frequencies.", "The cell's angles change too, so the axes' changes needn't add up to the volume's.", "The remaining notes are on the crystal's structure and ground state.", "r²SCAN puts Cu's and Ag's filled d levels too high, so such a compound's gap is typically 1 to 2 eV too narrow, and can close."], "structure": {"cell": {"a": 8.559, "b": 9.719, "c": 6.117, "beta": 125.13}, "sites": [["Ag", "4e", 0, 0.1296, 0.25], ["Ge", "4c", 0.25, 0.25, 0], ["F", "4e", 0, 0.6821, 0.25], ["F", "8f", 0.1588, 0.0887, 0.0122], ["F", "8f", 0.2378, 0.3068, 0.2651]], "relaxed_in": "r²SCAN", "starting_structure": "a calculated one from the Alexandria database"}, "values": {"highest_mode_slope_cm-1_per_GPa": 7.9, "highest_mode_gruneisen_parameter": 0.41, "least_gruneisen_parameter_of_modes_from_50_cm-1": 0.01, "modes": [{"frequency_cm-1": 45, "symmetry": "Bg", "allowed_in": "Raman", "gruneisen_parameter": null, "slope_cm-1_per_GPa": null, "kinetic_energy_and_motion": "F 67%, Ag 33%"}, {"frequency_cm-1": 69, "symmetry": "Bg", "allowed_in": "Raman", "gruneisen_parameter": 4.8, "slope_cm-1_per_GPa": 9.9, "kinetic_energy_and_motion": "Ag 53%, F 47%"}, {"frequency_cm-1": 73, "symmetry": "Bu", "allowed_in": "infrared", "gruneisen_parameter": 1.7, "slope_cm-1_per_GPa": 3.8, "kinetic_energy_and_motion": "Ag 49%, Ge 29%, F 23%"}, {"frequency_cm-1": 78, "symmetry": "Ag", "allowed_in": "Raman", "gruneisen_parameter": 3.3, "slope_cm-1_per_GPa": 7.8, "kinetic_energy_and_motion": "Ag 99%"}, {"frequency_cm-1": 84, "symmetry": "Au", "allowed_in": "infrared", "gruneisen_parameter": 3.3, "slope_cm-1_per_GPa": 8.3, "kinetic_energy_and_motion": "Ag 59%, F 25%, Ge 16%"}, {"frequency_cm-1": 96, "symmetry": "Bg", "allowed_in": "Raman", "gruneisen_parameter": 2.9, "slope_cm-1_per_GPa": 8.4, "kinetic_energy_and_motion": "Ag 52%, F 48%"}, {"frequency_cm-1": 102, "symmetry": "Ag", "allowed_in": "Raman", "gruneisen_parameter": 3.5, "slope_cm-1_per_GPa": 10.8, "kinetic_energy_and_motion": "F 100%"}, {"frequency_cm-1": 109, "symmetry": "Bg", "allowed_in": "Raman", "gruneisen_parameter": 1.4, "slope_cm-1_per_GPa": 4.5, "kinetic_energy_and_motion": "Ag 61%, F 39%"}, {"frequency_cm-1": 115, "symmetry": "Bu", "allowed_in": "infrared", "gruneisen_parameter": 1.9, "slope_cm-1_per_GPa": 6.7, "kinetic_energy_and_motion": "Ag 55%, F 30%"}, {"frequency_cm-1": 127, "symmetry": "Bu", "allowed_in": "infrared", "gruneisen_parameter": 3.0, "slope_cm-1_per_GPa": 11.4, "kinetic_energy_and_motion": "F 51%, Ge 36%"}, {"frequency_cm-1": 131, "symmetry": "Au", "allowed_in": "infrared", "gruneisen_parameter": 1.1, "slope_cm-1_per_GPa": 4.3, "kinetic_energy_and_motion": "F 57%, Ge 43%"}, {"frequency_cm-1": 170, "symmetry": "Ag", "allowed_in": "Raman", "gruneisen_parameter": 0.48, "slope_cm-1_per_GPa": 2.5, "kinetic_energy_and_motion": "F 100%"}, {"frequency_cm-1": 173, "symmetry": "Bu", "allowed_in": "infrared", "gruneisen_parameter": 0.01, "slope_cm-1_per_GPa": 0.1, "kinetic_energy_and_motion": "F 91%"}, {"frequency_cm-1": 186, "symmetry": "Au", "allowed_in": "infrared", "gruneisen_parameter": 0.74, "slope_cm-1_per_GPa": 4.2, "kinetic_energy_and_motion": "F 90%"}, {"frequency_cm-1": 187, "symmetry": "Bg", "allowed_in": "Raman", "gruneisen_parameter": 0.03, "slope_cm-1_per_GPa": 0.2, "kinetic_energy_and_motion": "F 99%"}, {"frequency_cm-1": 200, "symmetry": "Au", "allowed_in": "infrared", "gruneisen_parameter": 0.82, "slope_cm-1_per_GPa": 5.0, "kinetic_energy_and_motion": "F 76%, Ge 23%"}, {"frequency_cm-1": 206, "symmetry": "Bu", "allowed_in": "infrared", "gruneisen_parameter": 0.53, "slope_cm-1_per_GPa": 3.3, "kinetic_energy_and_motion": "F 55%, Ge 44%"}, {"frequency_cm-1": 212, "symmetry": "Ag", "allowed_in": "Raman", "gruneisen_parameter": 0.22, "slope_cm-1_per_GPa": 1.4, "kinetic_energy_and_motion": "F 100%"}, {"frequency_cm-1": 237, "symmetry": "Bu", "allowed_in": "infrared", "gruneisen_parameter": 0.24, "slope_cm-1_per_GPa": 1.7, "kinetic_energy_and_motion": "F 98%"}, {"frequency_cm-1": 275, "symmetry": "Au", "allowed_in": "infrared", "gruneisen_parameter": 0.18, "slope_cm-1_per_GPa": 1.5, "kinetic_energy_and_motion": "F 91%"}, {"frequency_cm-1": 305, "symmetry": "Bu", "allowed_in": "infrared", "gruneisen_parameter": 0.32, "slope_cm-1_per_GPa": 2.9, "kinetic_energy_and_motion": "F 75%, Ge 24%"}, {"frequency_cm-1": 314, "symmetry": "Bg", "allowed_in": "Raman", "gruneisen_parameter": 0.1, "slope_cm-1_per_GPa": 0.9, "kinetic_energy_and_motion": "F 100%"}, {"frequency_cm-1": 333, "symmetry": "Au", "allowed_in": "infrared", "gruneisen_parameter": 0.27, "slope_cm-1_per_GPa": 2.7, "kinetic_energy_and_motion": "F 75%, Ge 25%"}, {"frequency_cm-1": 340, "symmetry": "Bu", "allowed_in": "infrared", "gruneisen_parameter": 0.04, "slope_cm-1_per_GPa": 0.4, "kinetic_energy_and_motion": "F 70%, Ge 30%"}, {"frequency_cm-1": 346, "symmetry": "Ag", "allowed_in": "Raman", "gruneisen_parameter": 0.41, "slope_cm-1_per_GPa": 4.2, "kinetic_energy_and_motion": "F 100%"}, {"frequency_cm-1": 351, "symmetry": "Bg", "allowed_in": "Raman", "gruneisen_parameter": 0.44, "slope_cm-1_per_GPa": 4.7, "kinetic_energy_and_motion": "F 100%"}, {"frequency_cm-1": 357, "symmetry": "Au", "allowed_in": "infrared", "gruneisen_parameter": 0.18, "slope_cm-1_per_GPa": 2.0, "kinetic_energy_and_motion": "F 71%, Ge 29%"}, {"frequency_cm-1": 362, "symmetry": "Ag", "allowed_in": "Raman", "gruneisen_parameter": 0.24, "slope_cm-1_per_GPa": 2.6, "kinetic_energy_and_motion": "F 100%"}, {"frequency_cm-1": 428, "symmetry": "Au", "allowed_in": "infrared", "gruneisen_parameter": 0.23, "slope_cm-1_per_GPa": 3.0, "kinetic_energy_and_motion": "Ge 60%, F 40%; stretches Ge–F"}, {"frequency_cm-1": 464, "symmetry": "Bg", "allowed_in": "Raman", "gruneisen_parameter": 0.5, "slope_cm-1_per_GPa": 6.9, "kinetic_energy_and_motion": "F 100%; stretches Ge–F"}, {"frequency_cm-1": 507, "symmetry": "Ag", "allowed_in": "Raman", "gruneisen_parameter": 0.36, "slope_cm-1_per_GPa": 5.5, "kinetic_energy_and_motion": "F 100%; stretches Ge–F"}, {"frequency_cm-1": 514, "symmetry": "Bu", "allowed_in": "infrared", "gruneisen_parameter": 0.46, "slope_cm-1_per_GPa": 7.2, "kinetic_energy_and_motion": "F 97%; stretches Ge–F"}, {"frequency_cm-1": 516, "symmetry": "Bg", "allowed_in": "Raman", "gruneisen_parameter": 0.47, "slope_cm-1_per_GPa": 7.2, "kinetic_energy_and_motion": "F 100%; stretches Ge–F"}, {"frequency_cm-1": 625, "symmetry": "Ag", "allowed_in": "Raman", "gruneisen_parameter": 0.31, "slope_cm-1_per_GPa": 5.9, "kinetic_energy_and_motion": "F 100%; stretches Ge–F"}, {"frequency_cm-1": 628, "symmetry": "Au", "allowed_in": "infrared", "gruneisen_parameter": 0.19, "slope_cm-1_per_GPa": 3.6, "kinetic_energy_and_motion": "F 70%, Ge 30%; stretches Ge–F"}, {"frequency_cm-1": 633, "symmetry": "Bu", "allowed_in": "infrared", "gruneisen_parameter": 0.41, "slope_cm-1_per_GPa": 7.8, "kinetic_energy_and_motion": "F 71%, Ge 29%; stretches Ge–F"}, {"frequency_cm-1": 639, "symmetry": "Bu", "allowed_in": "infrared", "gruneisen_parameter": 0.18, "slope_cm-1_per_GPa": 3.4, "kinetic_energy_and_motion": "F 71%, Ge 29%; stretches Ge–F"}, {"frequency_cm-1": 641, "symmetry": "Bg", "allowed_in": "Raman", "gruneisen_parameter": 0.25, "slope_cm-1_per_GPa": 4.9, "kinetic_energy_and_motion": "F 100%; stretches Ge–F"}, {"frequency_cm-1": 645, "symmetry": "Au", "allowed_in": "infrared", "gruneisen_parameter": 0.41, "slope_cm-1_per_GPa": 7.9, "kinetic_energy_and_motion": "F 72%, Ge 28%; stretches Ge–F"}], "bulk_modulus_GPa": 33, "percent_change_of_axes_for_1_percent_of_volume": {"a": 0.22, "b": 0.75, "c": 0.1}}, "ground_state": {"method": "r²SCAN", "program": "dft", "energy_above_hull_meV_per_atom": 0, "magnetic_order": "none"}, "notes_on_the_results": {"notes": ["A separate calculation of its harmonic spectrum, by frozen waves, found no imaginary mode at its own wavevectors."]}, "run_times": {"this_property": ["r²SCAN relaxation in a fixed cell, 7 runs (14 atoms, 168 k-points): from 12 s (2 steps) to 21 s (4 steps) on 16 vCPUs (AMD EPYC), summing to 1.9 min.", "r²SCAN DFPT Γ-point phonons with their ground state, 3 runs (14 atoms, 80 k-points): 26 to 96 s each on 16 vCPUs (Intel Xeon), summing to 2.8 min.", "Together these used 75 vCPU-minutes."]}}